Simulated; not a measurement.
{"formula": "Tl3TmY2S6", "space_group": "C2/m", "property": "refractive index and optical absorption", "method": {"name": "r²SCAN+rVV10 by independent particles, moved to HSE06's gap, without excitons, local fields, phonons or spin–orbit coupling", "program": "our DFT code", "known_error": "We have no test with 4f electrons held in the core, and in our tests on 54 other crystals with direct gaps over 1.2 eV, it missed the refractive index measured below the gap by 3% on average."}, "notes": ["If p, d or f levels of Tl form a band edge, spin–orbit coupling mixes them, which can brighten a weak or forbidden transition, though not one that parity forbids. The 4f electrons of Tm are held in the core, so every transition from or to them is missing, and the real crystal can absorb light below these onsets.", "The onsets share the error of HSE06's gap. In our tests on six semiconductors with 4f electrons in the core, HSE06's gap was narrower than the measured one, mostly an edge of absorption, by 0.35 eV on average and by up to 0.6.", "Coordinates of k are in the reciprocal axes of the conventional cell.", "The remaining notes are on the crystal's structure and ground state.", "Tm is calculated as trivalent, with its 4f electrons held in the core, so their moment and levels are left out. Its PAW file is pslibrary's, regenerated with an added f projector that was set by agreement with VASP.", "Tm's empty 4f level may really lie below the conduction band, and narrow the gap.", "The gap in r²SCAN+rVV10 is typically 20 to 30% too narrow, by our tests.", "With spin–orbit coupling a gap in r²SCAN+rVV10 is usually too narrow, so it needn't be nearer the real one than the gap without.", "The ground state's values with spin–orbit coupling are our DFT code's without it, plus the changes that VASP finds in r²SCAN, since our DFT code can't add it with our PAW files that hold 4f electrons in the core."], "caution": "Some of these results are doubtful; see the notes after them.", "structure": {"cell": {"a": 6.879, "b": 11.915, "c": 7.804, "beta": 107.09}, "sites": [["Tl", "2a", 0, 0, 0], ["Tl", "4g", 0, 0.3327, 0], ["Tm", "2d", 0, 0.5, 0.5], ["Y", "4h", 0, 0.1667, 0.5], ["S", "4i", 0.2374, 0, 0.6996], ["S", "8j", 0.2309, 0.3354, 0.6987]], "relaxed_in": "r²SCAN+rVV10", "starting_structure": "a calculated one from the Alexandria database"}, "values": {"refractive_index_at_long_wavelengths": 2.58, "electronic_permittivity": 6.66, "refractive_index_at_589_nm": 2.76, "refractive_index_at_589_nm_by_polarisation": {"along b": 2.72, "along a": 2.72, "perpendicular to the ab plane": 2.83}, "birefringence_at_long_wavelengths": 0.091, "birefringence_at_589_nm": 0.114, "abbe_number": null, "onset_of_direct_absorption_at_1_per_μm_eV": 3.29, "onset_above_band_gap_eV": 1.3, "onset_of_direct_absorption_at_10_per_μm_eV": 3.69, "direct_absorption_at_589_nm_per_μm": 0, "efficiency_of_an_ideal_solar_cell_0.5_μm_thick_by_direct_absorption_percent": 1.3}, "ground_state": {"method": "r²SCAN+rVV10", "program": "our DFT code", "energy_above_hull_meV_per_atom": 1, "magnetic_order_without_4f_moments": "none"}, "notes_on_the_results": {"notes": ["Every transition is moved up by 0.38 eV, which makes the least direct gap 2.58 eV, as in HSE06. The band gap in HSE06 is 1.98 eV, and without phonons nothing is absorbed between the two.", "The transition across r²SCAN+rVV10's least direct gap, at the zone-boundary point k = (0, 0, 0.5), is weak: its Kane energy 2|p|²/m is 0.01 eV, as a mean over polarisations. That is summed over the 2 transitions within about 0.03 eV of the lowest. The first transition at that point whose mean Kane energy is 1 eV or more lies 1.56 eV higher.", "Direct absorption that is under 1 per μm, but can still matter in a thick piece, begins at the least direct gap of 2.58 eV.", "The polarisations' onsets lie close together: their spread, from where one reaches 1 per μm to where all do, is 0.06 eV.", "Up to 10 eV, the mean ε₂, smoothed by 0.1 eV, has a peak of 16 at 4.6 eV.", "The mean index rises by 0.1510 from 656 to 486 nm, for an Abbe number of 11.7, which doesn't count, since the crystal absorbs at or near those wavelengths.", "Sunlight (AM1.5G) offers 15.0 mA/cm² above the band gap of 1.98 eV, of which a film 500 nm thick on a mirror, with no reflection at its front, absorbs 0.9 by direct transitions. With only the radiative loss of a perfect absorber with that gap, a film's efficiency would be 1.3%. With so indirect a gap a real film also absorbs with a phonon's help, as silicon does, and could be far more efficient.", "Spin–orbit coupling, which is left out, narrows the least direct gap by an estimated 0.22 eV, and may move the onsets by as much.", "The remaining notes are on the crystal's structure and ground state.", "The ground state's band edges weren't searched for again with spin–orbit coupling, so its gap with that may be too wide."]}, "run_times": {"this_property": ["Our DFT code, HSE06 single point with band energies (12 atoms, 36 k-points, bands at 3 k-points): 2.6 min on 16 vCPUs (Intel Xeon).", "Our DFT code, r²SCAN+rVV10 single point with independent-particle optics (12 atoms, 4×4×4 k-mesh, 125 bands, k·p interpolation between the k-points): 2.5 min on 4 vCPUs (Intel Xeon).", "Our DFT code, r²SCAN+rVV10 single point with independent-particle optics (12 atoms, 4×4×4 k-mesh, 1 k-point for the optics, 37 empty bands): 51 s on 4 vCPUs (Intel Xeon).", "Together these used 55 vCPU-minutes."]}}